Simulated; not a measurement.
{"formula": "Ca2NiIrO6", "space_group": "C2/m", "property": "band gap", "method": {"name": "HSE06, without phonons or spin–orbit coupling", "program": "dft", "known_error": "In our tests on 44 magnetic insulators of 3d metals, HSE06 missed the measured gap, mostly an edge of absorption, by 0.7 eV on average, and was usually too wide."}, "notes": ["Whether the gap is direct is judged in the zone of the magnetic cell, which is twice as large as the crystal's primitive cell and folds its bands.", "Spin–orbit coupling, which is left out, may change this gap.", "An atomic sphere holds only a third to three quarters of a 4d or 5d ion's spin.", "The remaining notes are on the crystal's structure and ground state.", "The magnetic orders were compared without spin–orbit coupling, which is strong on Ir, and can change which is lowest.", "r²SCAN+U can choose the wrong magnetic order, or give one to a crystal that really has none."], "caution": "Some of these results are doubtful; see the notes after them.", "structure": {"cell": {"a": 9.39, "b": 5.426, "c": 5.494, "beta": 125.26}, "sites": [["Ca", "4i", 0.2498, 0, 0.7338], ["Ni", "2a", 0, 0, 0], ["Ir", "2d", 0, 0.5, 0.5], ["O", "4i", 0.2593, 0, 0.1606], ["O", "8j", 0.0548, 0.254, 0.3132]], "relaxed_in": "r²SCAN+U (U = 2.4 eV on Ni)", "starting_structure": "a calculated one from the Alexandria database"}, "values": {"band_gap_eV": 1.72, "gap_type": "indirect, but nearly direct", "least_direct_gap_eV": 1.73, "band_gap_with_spin_orbit_eV": null, "sizes_of_the_largest_moments_within_atomic_spheres_μB": {"Ni": 1.69, "Ir": 1.22, "O": 0.2}}, "ground_state": {"method": "r²SCAN+U", "program": "dft", "energy_above_hull_meV_per_atom": 26, "band_gap_eV": 0.67, "band_gap_with_spin_orbit_eV": 0.55, "magnetic_order": "antiferromagnetic"}, "notes_on_the_results": {"notes": ["HSE06 can hold up moments and open a false gap in a compound of a 4d or 5d metal that is really a metal, as many ruthenates and molybdates are.", "HSE06 with spin–orbit coupling isn't set up here for magnets. The change that the coupling makes in r²SCAN+U would leave a gap of 1.60 eV, but what it does to this partly filled shell there needn't hold in HSE06.", "The remaining notes are on the crystal's structure and ground state.", "The crystal lies 26 meV per atom above another structure of this formula, one from the Materials Project in space group P2_1/c.", "In its magnetic order, a distortion shifts atoms by up to 0.03 Å, which is averaged out in the structure that is given."]}, "run_times": {"this_property": ["HSE06 single point with band energies (20 atoms, 32 k-points, bands at 2 k-points, spin-polarised): 57 s on 16 vCPUs (AMD EPYC)."]}}